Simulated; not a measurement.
{"formula": "AgAuTe4", "space_group": "P2/c", "property": "relaxed structure and ground state", "method": {"name": "r²SCAN+D3", "program": "dft", "in_general": "The crystal is relaxed with density functional theory in a plane-wave PAW code, using r²SCAN+D3, with spin. That is r²SCAN, a meta-GGA functional, with the D3(BJ) correction for dispersion forces. DFT starts from a learned potential's guess (PET-MAD or PET-OMat) where that lies near the starting structure, and from the starting structure too where the guess goes far. A few collinear magnetic orders are tried wherever a moment survives, and the relaxation keeps the starting symmetry unless such an order lowers it. All this is at 0 K, for perfectly ordered crystals, without zero-point energy, spin–orbit coupling or a Hubbard U. D3 adds an attraction between pairs of atoms, whose strength goes by their elements and their numbers of neighbours. It is used with Becke–Johnson damping and without its three-body term. D4 has one, but its pair terms differ too, since they depend on charges and have other fitted numbers. In the binding between layers, chains or molecules, that difference outweighed the triples in about half of 38 crystals that we compared. For some elements the pairs' strength can change abruptly with the number of neighbours, which put steps of up to 75 meV per atom in the energies of their measured crystals as we scaled the cells. Such steps turned up with Cr, Mn, Fe, Co, Ni, Ge, Mo, Tc, Ru, Pd, In, Sn, W, Re, Tl and Pb, though seldom with some of them."}, "values": {"volume_Å3_per_atom": 28.36, "density_g_per_cm3": 7.96, "formation_energy_eV_per_atom": -0.077, "band_gap_eV": 0.0, "magnetic_order": "none"}, "structure": {"cell": {"a": 8.932, "b": 4.512, "c": 10.193, "beta": 124.05}, "sites": [["Ag", "2e", 0, 0.0211, 0.25], ["Au", "2b", 0.5, 0.5, 0], ["Te", "4g", 0.2038, 0.4686, 0.2046], ["Te", "4g", 0.3068, 0.1005, 0.0452]], "relaxed_in": "r²SCAN+D3", "starting_structure": "a measured one from the Crystallography Open Database", "before_relaxation": {"space_group": "P2/c", "cell": {"a": 8.864, "b": 4.478, "c": 10.178, "beta": 124.44}, "sites": [["Ag", "2e", 0, 0.0182, 0.25], ["Au", "2b", 0.5, 0.5, 0], ["Te", "4g", 0.2014, 0.4722, 0.2011], ["Te", "4g", 0.3089, 0.0955, 0.0455]]}}, "measured": ["Measured at an unlisted temperature: a = 8.864 Å, b = 4.478 Å, c = 10.178 Å and β = 124.44° (TMPM. Tschermaks Mineralogische und Petrographische Mitteilungen 33, 203, 1984; COD 1509207). The relaxed volume is 2.1% larger. In the measured cell, the relaxed fractional coordinates put every atom within 0.04 Å of its measured place."], "notes_on_the_results": {"notes": ["Relaxed AgAuTe₄: space group P2/c, 12 atoms in the primitive cell, 28.36 Å³ per atom, 7.96 g/cm³", "Neighbours: Ag has 6 Te (2 at 2.76, 2 at 2.92 and 2 at 3.27 Å) [AgTe₆ octahedron, uneven bonds, angles 73 to 107°]. Au has 6 Te (2 at 2.68, 2 at 2.71 and 2 at 3.38 Å) [AuTe₄ square, angles 84 to 96°]. Te1 has 1 Au at 2.68 Å, 1 Te at 2.81 Å and 2 Ag at 2.92 and 3.27 Å. Te2 has 2 Au at 2.71 and 3.38 Å, 1 Ag at 2.76 Å and 1 Te at 2.81 Å.", "Formation energy: −0.077 eV per atom, from fcc Ag (space group Fm-3m), fcc Au (space group Fm-3m) and trigonal Te (space group P3_121).", "Magnetism: no moments. No lower state came from starting with parallel spins.", "Band gap (r²SCAN+D3): none, as the valence and conduction bands overlap, by at least 0.19 eV. The density of states at the Fermi level, averaged over about 0.1 eV, is 0.04 per eV per atom."]}, "run_times": {"this_calculation": ["r²SCAN+D3 single point, 2 runs (12 atoms): 10 s (100 k-points, light settings) and 14 s (32 k-points, spin-polarised) on 4 vCPUs (AMD EPYC).", "r²SCAN+D3 single point, 3 runs (12 atoms): from 6 s (100 k-points, spin-polarised, light settings) to 25 s (270 k-points) on 16 vCPUs, summing to 39 s.", "r²SCAN+D3 relaxation (12 atoms, 112 k-points, 8 steps): 16 s on 16 vCPUs (AMD EPYC).", "r²SCAN+D3 single point with band energies, 3 runs (12 atoms, 144 k-points): from 10 s (bands at 17 k-points) to 18 s (bands at 22 k-points) on 16 vCPUs, summing to 45 s.", "s-dftd3, D3 dispersion energies at several volumes (12 atoms): 1 s on 4 vCPUs (AMD EPYC).", "Together these used 28 vCPU-minutes."]}}